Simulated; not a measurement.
{"fragment": "SiH2Cl", "formula": "SiH2Cl", "covered_by": "CH2CHCH2*, 6 in the cell, or 5.2 a nm²", "face": "NiSi₂(111)", "about": "Part of a network of reactions for the thermal atomic layer deposition of NiSi2 on itself. The slab was cut from the crystal at rev-vdW-DF2's lattice (a = 5.437 Å), and is 10.9 Å thick, with its lowest 50% of atoms held and Si outermost. In rev-vdW-DF2 it had the lowest surface energy of 18 endings of 9 low-index faces that aren't polar, each in its smallest cell, at chemical potentials midway between those of the film's equilibria with its two neighbouring solids. In rev-vdW-DF2's tests of this slab with Cl, CO and an adatom, a finer k-mesh than the energies' moved an energy of adsorption by up to 0.02 eV (2.5%), a wider cell (where the site was the same) by 0.009 eV (1.1%), and more held layers by 0.01 eV (1.2%), where the percentages are of those energies' mean size.", "method": "Plane-wave PAW DFT in our DFT code. rev-vdW-DF2 made the structures and vibrations, from starts that learned potentials proposed, and r²SCAN+rVV10, optB88-vdW and RPBE are single points on those structures. optB88-vdW is close kin to rev-vdW-DF2, so their agreement shows little. RPBE has no dispersion, so it binds large fragments too weakly, to the slab and to each other. A star marks what is adsorbed. Energies are electronic, with no zero-point energy unless they say so. PET-MAD ran with D3 dispersion. The slab is Ni36Si72, with its lowest 54 atoms held, in a cell of 1.15 nm² by 30 Å, with a dipole correction. Its k-mesh is 2×2 shifted for structures and 3×3 shifted for energies, which are extrapolated from a Gaussian smearing of 0.2 eV. Each energy had a search for lower electronic states. rev-vdW-DF2's also tested for a magnet, and the other methods have spin only where it found one. In a bond or a structure the slab's atoms are marked (s) and the layer's (l), and z is from the slab's highest atom under the layer alone. Atoms count as bonded within 1.22 times the sum of their covalent radii plus 0.1 Å, and hollows of different stacking aren't told apart. Wavenumbers are with the slab held still, so by the reduced mass the stretch of a bond to one of its atoms is too low, by up to about half where that atom is much the lighter. The layer is held still too, so the stretch of a heavy atom's bond to one of its light atoms can be several times too low. The layer's copies are spectators, and whatever the equation names is added to them. Every structure has that same count, which stay whole on the slab but are arranged anew, and its energy is taken against the layer alone, as its own search arranged it, which needn't be the lowest way. What is added can squeeze the spectators into the rest of a small cell, which can cost more than on a wide face at this coverage. Only a metal atom that is added, bare or in a complex, may bond to spectators, and not if one of its ligands is their like. Any other bond to one counts as another species, and so as another step. Whether such a layer would form, or last at a process's temperature, isn't tested here.", "the_layer_alone_in_rev-vdW-DF2": {"copies_by_their_bonds": {"C to 1 Si": 4, "C to 1 Si (×3)": 2}, "it_rebuilds_the_face": "It moves atoms of the slab by up to about 0.9 Å."}, "known_errors": ["Against 9 binding energies of H, O and small molecules on Ru, Rh and Ir, derived from measurements, the mean absolute error was 0.33 eV (29% of the mean size) in rev-vdW-DF2, 0.49 (43%) in r²SCAN+rVV10, 0.33 (29%) in optB88-vdW and 0.29 (25%) in RPBE. In rev-vdW-DF2, all of them were too strong. RPBE's error is mostly that of NH₃ and two alkanes, which it binds too weakly or not at all. In rev-vdW-DF2, 7 differences between them of over 0.2 eV (0.61 on average) were 25% off, and 100% had the right sign. So rev-vdW-DF2 missed our pass mark (0.2 eV and 25%, with differences under 50% off and 85% right in sign). Trends between faces are barely tested. No measured case had a halogen, a precursor or a large ligand, or was on Mo or a compound.", "That check is of clean faces. Among spectators only two values were checked, water's binding among O on Ru and CO's barrier to burning among O on Rh (with 0.44 of a layer, against the measured 0.5), and the mean absolute error was 0.18 eV (20% of the mean size) in rev-vdW-DF2, 0.33 (37%) in r²SCAN+rVV10, 0.18 (21%) in optB88-vdW and 0.27 (30%) in RPBE. These are too few for a pass.", "A lower arrangement may exist. A fragment that is no step's reactant has seldom had such a start.", "Of 161 random states and tops on covered faces, a search twice as long from another seed found one lower by over 0.1 eV for 29 (18%), by 1.12 eV at most, and only a higher one for 25. It found one for 1 of the 2 that had none.", "In 14 random cases with no spin in the narrower cells, VASP's r²SCAN+rVV10 gave the saddles' heights over their two ends within 0.008 eV of this program's on average (1.0% of their mean size), and 0.04 eV at worst."], "search": "The learned potential PET-MAD relaxed 121 starts, and then 128 changes to the lowest. Some were set aside, as it bonded to a spectator (9 starts); a spectator broke up (6 starts); two spectators came within bonding distance (4 starts); one of the slab's atoms left its site (3 starts); it broke up (3 starts); a spectator rose out of contact with the slab (1 start). Another learned potential relaxed the lowest again. DFT relaxed 3 of the proposed structures.", "reaction": "SiH4(g) + HCl(g) → SiH2Cl* + 1.5 H2(g)", "its_energy_eV": {"covered": {"rev-vdW-DF2": -1.14, "r²SCAN+rVV10": -1.38, "optB88-vdW": -1.12, "RPBE": 0.09, "range": "1.47 eV, 158% of their mean size (0.26 eV without RPBE)", "signs": "differ, but only by RPBE's"}, "clean": {"rev-vdW-DF2": -1.52, "r²SCAN+rVV10": -1.64, "optB88-vdW": -1.58, "RPBE": -0.96}}, "rise_from_the_clean_face_eV": {"rev-vdW-DF2": 0.38, "r²SCAN+rVV10": 0.26, "optB88-vdW": 0.47, "RPBE": 1.05, "range": "0.79 eV, 146% of their mean size (0.21 eV without RPBE)", "signs": "agree"}, "in_rev-vdW-DF2": {"bonded": "Si to 1 Si", "bonded_on_the_clean_face": "Si to 1 Si", "bonds_to_the_slab_Å": {"Si1–Si(s)": [2.33]}, "own_bonds_Å": {"Si1–H2": 1.49, "Si1–H3": 1.48, "Si1–Cl4": 2.12}, "bader_charge_e": -0.13, "bader_charges_e": {"Si1": 1.9, "H2": -0.64, "H3": -0.64, "Cl4": -0.75}, "work_function_eV": {"the_layer_alone": 3.99, "with_it": 4.28}, "wavenumbers_cm-1": "80 86 118 197 286 458 473 727 760 897 2163 2251", "to_the_nearest_spectators_Å": ["H2–H(l) 2.24", "H3–C(l) 2.59", "Si1–H(l) 2.70"], "structure_Å": "Si1 0.00 0.00 1.46; H2 0.17 1.48 1.41; H3 -1.38 -0.34 1.85; Cl4 1.11 -0.56 3.17; Si(s) 0.53 -0.76 -0.68; H(l) 0.77 3.61 1.77; C(l) -3.75 -1.21 1.28; H(l) -1.00 -2.42 2.12"}, "notes_on_the_results": {"doubts": ["SiH2Cl*, with the layer, moves an atom of the slab by about 1.06 Å, so it doesn't simply lie on the face as that was cut."]}, "run_times": ["a search for a fragment's layers with the learned potential PET-MAD (196 atoms): 9,263 s on 16 vCPUs (AMD EPYC).", "anneals by molecular dynamics, and relaxations with a learned potential, and not DFT (156 atoms): 119 s on one shared H100.", "relaxations with a learned potential, and not DFT, 2 runs (156 to 160 atoms): 1 to 3 s each on one shared H100.", "rev-vdW-DF2 relaxation of a slab in our DFT code, 8 runs (156 to 160 atoms): 156 to 388 s each on 16 vCPUs (AMD EPYC, Intel Xeon).", "rev-vdW-DF2 single point on a slab in our DFT code, with a search for lower electronic states, 3 runs (156 to 160 atoms): 41 to 478 s each on 16 vCPUs (AMD EPYC).", "a search for a fragment's poses with the learned potential PET-MAD (112 atoms): 252 s on 16 vCPUs (AMD EPYC).", "a search for a fragment's poses among spectators with the learned potential PET-MAD (160 atoms): 3,551 s on 16 vCPUs (Intel Xeon).", "r²SCAN+rVV10 single point on a slab in our DFT code, with a search for lower electronic states, 2 runs (156 to 160 atoms): 237 to 301 s each on 16 vCPUs (AMD EPYC).", "optB88-vdW single point on a slab in our DFT code, with a search for lower electronic states, 2 runs (156 to 160 atoms): 101 to 279 s each on 16 vCPUs (AMD EPYC, Intel Xeon).", "RPBE single point on a slab in our DFT code, with a search for lower electronic states, 2 runs (156 to 160 atoms): 86 to 98 s each on 16 vCPUs (AMD EPYC, Intel Xeon).", "rev-vdW-DF2 force constants of an adsorbate by finite differences in our DFT code (160 atoms): 654 s on 16 vCPUs (Intel Xeon)."]}